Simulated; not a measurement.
{"formula": "AgZn2F5", "space_group": "Cmcm", "property": "lattice thermal conductivity", "of": {"temperature_K": 600}, "method": {"name": "the phonons' Boltzmann equation with three-phonon, four-phonon and isotope scattering, and wave-like tunnelling between branches, on forces from r²SCAN", "program": "The DFT code, phono3py 4.13 and FourPhonon 1.3, with our own scripts for the force constants", "known_error": "In our tests near 300 K, some in PBEsol, crystals that were too anharmonic for this method or had imaginary modes came out at 0.3 to 4 times the measured value."}, "notes": ["The crystal is taken as perfectly ordered, and any mixing of its elements on one kind of site, as in a solid solution, would usually lower the conductivity, and greatly if their masses differ widely.", "An element's sites are numbered in the order in which the structure lists them.", "Wavevectors q are in the reciprocal axes of the conventional cell.", "The remaining notes are on the crystal's structure and ground state.", "r²SCAN puts Cu's and Ag's filled d levels too high, so such a compound's gap is typically 1 to 2 eV too narrow, and can close."], "caution": "Some of these results are doubtful; see the notes after them.", "structure": {"cell": {"a": 3.978, "b": 10.273, "c": 10.075}, "sites": [["Ag", "4c", 0, 0.0649, 0.25], ["Zn", "8f", 0, 0.3576, 0.061], ["F", "4c", 0, 0.3036, 0.25], ["F", "8f", 0, 0.1742, 0.5335], ["F", "8f", 0, 0.4533, 0.6162]], "relaxed_in": "r²SCAN", "starting_structure": "a calculated one from the Alexandria database"}, "values": {"conductivity_W_per_m_K": null}, "ground_state": {"method": "r²SCAN", "program": "dft", "energy_above_hull_meV_per_atom": 34, "magnetic_order": "none"}, "notes_on_the_results": {"notes": ["The conductivity isn't settled, since in displacements as large as thermal motion's at 600 K the cubic forces are 34.5% of the harmonic ones, and we trust force constants of the lattice at rest only up to 30%. The fitted force constants give no imaginary phonon.", "Its phonons' widths are on average 19.9% of their frequencies, counting none as over 100%, where we trust this perturbation theory only up to 8%. Without four-phonon scattering, whose calculated rates are unsure once they are so high, the mean width would be 13.1%. The solution itself came to 1.22 W/(m K), as a mean over directions. That and the figures below may be far off, and count as no values. In our tests, crystals that were too anharmonic mostly came out at 0.4 to 0.9 times their measured conductivities, but CuI at 4 times. The force constants were fitted to the forces in 86 randomly displaced supercells, with Born charges found by perturbation theory with r²SCAN.", "By direction, the solution came to 1.42 W/(m K) along a, 0.94 along b and 1.31 along c.", "The heat capacity is 3.12 MJ/(m³ K). In displacements as large as classical thermal motion's, the cubic forces are 35% of the harmonic ones. The strongest bonds set that figure, which says little of a loosely held atom. Over all the modes, most of which carry little heat, the phonons' widths are on average 19.9% of their frequencies, and would be 13.1% without four-phonon scattering. Four-phonon collisions make 32% of the scattering of those that carry the heat.", "Half of the heat is carried by phonons below 39 cm⁻¹, and nine tenths below 250, in a spectrum that reaches 489. Half is carried by free paths of over 4.8 nm, in modes that hold 0.70% of the heat capacity. Half is carried by phonons that are faster than 1.7 km/s, and half by those that live longer than 2.0 ps. These medians follow whichever modes still carry the heat, so more scattering can raise them.", "By frequency, in steps of 50 cm⁻¹ from zero, the shares of the heat are 58, 13, 7, 8, 4, 4 and 3%, with 3% above 350. By branch, counted from the lowest at each wavevector, the first 6 carry 25, 20, 13, 4, 2 and 1%, and the other 42 together 35%.", "These are the 8 modes with the largest shares of the heat on this mesh of 550 wavevectors, each with its number of equivalent wavevectors, its frequency, speed and lifetime, and their joint share: branch 2 at q = (0, 1/5, 0), ×2, 11 cm⁻¹, 1.7 km/s, 56 ps, 3.6%; branch 1 at q = (1/11, 0, 0), ×2, 14 cm⁻¹, 1.9 km/s, 34 ps, 3.0%; branch 1 at q = (0, 1/5, 0), ×2, 11 cm⁻¹, 1.7 km/s, 48 ps, 2.9%; branch 3 at q = (0, 0, 1/5), ×2, 31 cm⁻¹, 4.5 km/s, 6.5 ps, 2.8%; branch 1 at q = (1/11, 0, 1/5), ×4, 17 cm⁻¹, 1.7 km/s, 19 ps, 2.4%; branch 3 at q = (0, 1/5, 1/5), ×4, 37 cm⁻¹, 3.6 km/s, 4.1 ps, 2.1%; branch 1 at q = (0, 0, 1/5), ×2, 10 cm⁻¹, 1.6 km/s, 36 ps, 2.0%; branch 3 at q = (0, 1/5, 0), ×2, 23 cm⁻¹, 3.3 km/s, 8.7 ps, 2.0%. The modes nearest Γ also stand for the longer waves that the mesh misses, so their shares, and those of the lowest frequencies, depend on the mesh. The four-phonon rates are sampled at random, so the lifetime and share of a mode that is scattered mostly that way can be far off.", "It would be 26% higher without four-phonon scattering, the same with one isotope of each element, and the same by relaxation times, which treat every collision as resisting the flow. Tunnelling between modes gives 52% of it, or 0.64 W/(m K), which is left out of the shares of the heat above. Our own correction for the longest sound waves, which phono3py's mesh samples poorly, gives 7% of the conductivity. In grains of 100 nm, whose walls scatter every phonon, it is 1.15 W/(m K), or 94% as much. That includes 0.64 W/(m K) of tunnelling, which was calculated again with the walls' scattering added to the modes' widths. Of the heat in those grains, tunnelling aside, half is carried below 46 cm⁻¹ and nine tenths below 270, and the lowest three branches carry 52%. With tunnelling, the conductivity within such a grain is 1.36 W/(m K) along a, 0.85 along b and 1.24 along c. Tunnelling isn't calculated again for the mean values without four-phonon scattering and with one isotope of each element, but is held at 0.64 W/(m K).", "By the fitted force constants, the lowest optical mode at Γ is 45 cm⁻¹, moving the atoms mostly along b, with 58% of its kinetic energy on Zn and 39% on F (22% on F2 and 16% on F3); and the lowest mode of the waves that double the cell, at q = (1/2, 1/2, 1/2), is 25 cm⁻¹, with 67% of its kinetic energy on Ag and 30% on F (13% on F2). Under 40 cm⁻¹ the fit can be off by tens of cm⁻¹, and can hide a weak instability. A mode can be low because its atoms are heavy, so these shares needn't show which atom is held most loosely.", "At 600 K its phonons are strongly damped. Heat then also shifts their frequencies, which is left out, and can change the value by a third or more.", "A separate calculation of its harmonic spectrum, by frozen waves, found no imaginary mode at its own wavevectors."]}, "run_times": {"this_property": ["Drawing of randomly displaced supercells: 2 s on 4 vCPUs (AMD EPYC).", "r²SCAN single point, 88 runs: from 9 s (48 atoms, 12 k-points) to 50 s (80 atoms, 30 k-points) on 16 vCPUs (AMD EPYC), summing to 22 min.", "r²SCAN single point, 2 runs (48 atoms, 8 k-points): 28 s each on 4 vCPUs (AMD EPYC).", "r²SCAN DFPT permittivity and Born charges with their ground state (16 atoms, 80 k-points, further k-points of its own for the field's response): 51 s on 16 vCPUs (AMD EPYC).", "phono3py and FourPhonon, phonon Boltzmann transport with three-phonon scattering and randomly sampled four-phonon processes, after a fit of force constants to given forces (16 atoms, 550 three-phonon q-points): 4.4 min on 16 vCPUs (AMD EPYC).", "Together these used 7.4 vCPU-hours."]}}